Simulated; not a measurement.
{"formula": "TiAu4", "space_group": "I4/m", "property": "Bader charges", "method": {"name": "r²SCAN, with Bader's analysis of the density", "program": "our DFT code", "known_error": "In our tests on over 100 crystals, our DFT code's and VASP's mean charges of an element differed by 0.01 e in the median, and by about 0.3 e at most, in perchlorates, where our DFT code's match a calculation with all the electrons."}, "notes": ["A Bader charge is not an oxidation state: in a salt it's usually smaller, and in an alloy it also counts how the atoms share the space.", "Our own script averages the atoms' charges, and gives any maximum of the density on a bond between two like atoms of a non-metal or metalloid to those atoms.", "Electrons between the atoms, as in an electride, count as an atom's unless the density has a maximum there.", "The values leave out spin–orbit coupling."], "caution": "The crystal's structure or ground state is in some doubt; see the notes after the results.", "structure": {"cell": {"a": 6.511, "c": 4.008}, "sites": [["Ti", "2a", 0, 0, 0], ["Au", "8h", 0.2061, 0.3949, 0]], "relaxed_in": "r²SCAN", "starting_structure": "a calculated one from the Materials Project"}, "values": {"mean_charges_e": {"Ti": 1.59, "Au": -0.4}, "mean_basin_volumes_Å3": {"Ti": 10.0, "Au": 18.7}}, "ground_state": {"method": "r²SCAN", "program": "our DFT code", "energy_above_hull_meV_per_atom": 0, "magnetic_order": "antiferromagnetic"}, "notes_on_the_results": {"notes": ["The remaining notes are on the crystal's structure and ground state.", "Learned potentials relaxed some other structures of this formula and put them higher, and DFT didn't calculate them, so one may still be lower.", "Only some starts reach its moments, and DFT often gives such a metal moments that the real one lacks, so this one's may not be real."]}, "run_times": {"this_property": ["Our DFT code, r²SCAN single point with Bader charges (10 atoms, 648 k-points, spin-polarised): 20 s on 16 vCPUs (AMD EPYC)."]}}